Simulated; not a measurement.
{"formula": "KCa12Si4O18(SO4)2F", "space_group": "R-3m", "property": "large polarons", "method": {"name": "r²SCAN, by Fröhlich's model and Feynman's solution of it, from the band masses, the Born charges and the vibrations at Γ", "program": "dft", "known_error": "In our tests on six simple semiconductors and halides, the electrons' coupling lay within 20% of the value that follows from measurements in five (listed by Devreese, arXiv:cond-mat/0004497) and was half of it in CuCl (whose measured phonon we took from memory), and holes, edges of d or f bands and compounds of Pb, Bi or Po weren't tested."}, "notes": ["Masses are in electron masses, at the polar phonons' energy from each band edge, and α is the Fröhlich coupling. The model leaves out short-range forces, which can trap a carrier whatever its α.", "Here k is in the reciprocal vectors of the cell that is given.", "The remaining notes are on the crystal's structure and ground state.", "The gap in r²SCAN is typically 20 to 30% too narrow, by our tests."], "structure": {"cell": {"a": 7.178, "c": 40.998}, "sites": [["K", "3a", 0, 0, 0], ["Ca", "18h", 0.1544, 0.8456, 0.5337], ["Ca", "18h", 0.1575, 0.8425, 0.3982], ["Si", "6c", 0, 0, 0.0828], ["Si", "6c", 0, 0, 0.2041], ["S", "6c", 0, 0, 0.3233], ["O", "6c", 0, 0, 0.1232], ["O", "6c", 0, 0, 0.2446], ["O", "6c", 0, 0, 0.3597], ["O", "6c", 0, 0, 0.4318], ["O", "18h", 0.1119, 0.8881, 0.6891], ["O", "18h", 0.1256, 0.8744, 0.1921], ["O", "18h", 0.1263, 0.8737, 0.0727], ["F", "3b", 0, 0, 0.5]], "relaxed_in": "r²SCAN", "starting_structure": "a measured one from the Crystallography Open Database"}, "values": {"electron_frohlich_coupling": 2.83, "electron_polaron_binding_meV": 173, "electron_polaron_mass_m_e": 1.0, "hole_frohlich_coupling": 13.9, "hole_polaron_binding_meV": null, "hole_polaron_mass_m_e": null, "mean_longitudinal_polar_phonon_meV": 59}, "ground_state": {"method": "r²SCAN", "program": "dft", "energy_above_hull_meV_per_atom": 0, "magnetic_order": "none"}, "notes_on_the_results": {"notes": ["ε∞ is 2.83 and ε₀ is 8.94, and 1/ε∞ − 1/ε₀, as a mean over directions, is 0.241. The longitudinal polar modes that screen most lie between 30 and 123 meV. One mean stands for them only roughly.", "Electrons, at Γ: the conductivity mass is 0.56, and α uses ⟨√m⟩² = 0.55. Summed over the polar modes, α is 2.83, and with a mean phonon of 59 meV the length √(ħ/2mω) is 10.9 Å. The polaron is bound by 173 meV, and its mass is 1.0.", "Holes, at the zone-boundary point k = (0.5, 0, 0.5): the conductivity mass is 12, and α uses ⟨√m⟩² = 13. Summed over the polar modes, α is 13.93, and with a mean phonon of 58 meV the length √(ħ/2mω) is 2.3 Å. The polaron is bound by 1360 meV, and its mass is 15000. With the band's anisotropy, the coupling adds to the polaron's mass, to first order, as α = 22.49 would in a round band. By direction and band, the masses run from about 1.9 to 120 or more, so one mass stands for them only roughly. The polaron's binding and mass count as no value, since so strongly coupled a carrier may well trap itself and hop, which a large polaron's model doesn't describe. Many carriers would lie further from the edge than the band was followed, so the conductivity mass and the polaron's mass are rough. At Γ the valence bands are within 0.03 eV of this edge, so these carriers' values are rough.", "Each band within 0.12 eV of an edge is calculated out to 0.4 Å⁻¹ from it, and interpolated smoothly between the calculated directions. The conductivity mass is from the carriers' mean squared speed in those bands, by Boltzmann's weights. Their kT is set to two fifths of the phonons' energy, so that a parabolic band's current would be carried at that energy.", "For the coupling and the range of masses, a band is taken as a parabola in each direction, which understates α and the polaron's mass where it flattens further out. Where it doesn't reach the phonons' energy, the parabola is fitted where it comes nearest to that, and is rough. In the coupling, a split-off band counts by its Boltzmann factor at 300 K, or is left out if it's over 0.04 eV away and flat in some direction. A polaron's mass is the conductivity mass times the factor that Feynman's whole solution gives for the ellipsoid that best fits its band."]}, "run_times": {"this_property": ["r²SCAN DFPT Γ-point phonons, permittivity and Born charges with their ground state (46 atoms, 25 k-points, further k-points of its own for the field's response): 3.0 min on 16 vCPUs (Intel Xeon).", "r²SCAN single point with band energies, 2 runs (46 atoms, 25 k-points): 40 s (bands at 56 k-points) and 49 s (bands at 98 k-points) on 16 vCPUs (Intel Xeon).", "Together these used 71 vCPU-minutes."]}}